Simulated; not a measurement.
{"formula": "Au4Zn5Al", "space_group": "C2/m", "property": "plasma frequency and Fermi velocity", "method": {"name": "r²SCAN", "program": "The DFT code and BoltzTraP2 26.3.1", "known_error": "In our tests on 28 metals, its plasma frequencies missed the measured ones by 13% in the median and were mostly too high, most of all in the magnets Fe and FeSn, at 1.7 and 2.6 times the measured."}, "notes": ["BoltzTraP2 interpolated the bands from 3094 irreducible k-points. The sums over the Fermi surface are at 300 K, without spin–orbit coupling. The plasma frequency is Drude's, unscreened. All electrons are taken to have one mean free path λ, which isn't calculated. Correlations that make electrons heavier are left out."], "structure": {"cell": {"a": 14.711, "b": 4.147, "c": 5.558, "beta": 113.78}, "sites": [["Au", "4i", 0.1935, 0, 0.7983], ["Au", "4i", 0.4085, 0, 0.6292], ["Zn", "2a", 0, 0, 0], ["Zn", "4i", 0.2052, 0, 0.3105], ["Zn", "4i", 0.3958, 0, 0.0937], ["Al", "2c", 0, 0, 0.5]], "relaxed_in": "r²SCAN", "starting_structure": "a calculated one from the Alexandria database"}, "values": {"plasma_frequency_eV": 7.59, "rms_fermi_velocity_1e5_m_per_s": 12.3, "resistivity_times_mean_free_path_1e-16_ohm_m2": 11.1, "lowest_plasma_frequency_eV": 6.78, "highest_plasma_frequency_eV": 8.07, "resistivity_times_mean_free_path_along_best_axis_1e-16_ohm_m2": 9.98, "resistivity_times_mean_free_path_along_worst_axis_1e-16_ohm_m2": 13.2}, "ground_state": {"method": "r²SCAN", "program": "dft", "energy_above_hull_meV_per_atom": 72, "magnetic_order": "none"}, "notes_on_the_results": {"notes": ["The plasma frequency is 8.07 eV at 6° from [10−1], 7.86 along b and 6.78 at 23° from the normal to the ab plane, with a root mean square of 7.59. On their own k-mesh, these sums have 0.23 states per eV and atom at the Fermi level.", "The resistivity times λ is 9.98 × 10⁻¹⁶ Ω m² at 9° from [10−1], 10.7 along b and 13.2 at 26° from the normal to the ab plane, with a harmonic mean of 11.1."]}, "run_times": {"this_property": ["r²SCAN single point with band energies, 9 runs (10 atoms, 315 k-points): from 12 s (bands at 137 k-points) to 24 s (bands at 1,031 k-points) on 16 vCPUs (AMD EPYC), summing to 2.9 min.", "BoltzTraP2, band interpolation and Boltzmann transport, 4 runs (10 atoms, 6 bands): from 12 s (137 irreducible k-points) to 68 s (3,094 irreducible k-points) on 4 vCPUs, summing to 2.1 min.", "Together these used 55 vCPU-minutes."]}}